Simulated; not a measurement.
{"formula": "CsPO2F2", "space_group": "Pnma", "property": "vacancy", "of": {"defect": "F vacancy", "site": ["F", "4c", 0.4811, 0.25, 0.9528], "charge": 0}, "method": {"name": "r²SCAN supercell, relaxed in a fixed cell", "program": "dft", "known_error": "In 25 pure metals the vacancy's energy was 0.3 eV from the measured one on average and up to 1.1 eV off, and five vacancies other than O's in compounds with a gap were 0.2 to 1.1 eV too low; no alloy or metallic compound was checked, and of magnetic compounds only two oxides, whose O vacancies were 0.3 and 0.9 eV too high."}, "notes": ["It is in a supercell of 72 atoms that repeats every 10.6 Å.", "In the compound the chemical potential of F is at most its element's, and wherever it is lower, the vacancy costs less by as much.", "Only the neutral defect was calculated, though in a crystal with a gap a charged one may cost less.", "An element's sites are numbered in the order in which the structure lists them.", "The remaining notes are on the crystal's structure and ground state.", "The gap in r²SCAN is typically 20 to 30% too narrow, by our tests."], "structure": {"cell": {"a": 8.315, "b": 6.882, "c": 8.019}, "sites": [["Cs", "4c", 0.1328, 0.25, 0.1432], ["P", "4c", 0.1197, 0.25, 0.6814], ["O", "8d", 0.1188, 0.0619, 0.7699], ["F", "4c", 0.2643, 0.25, 0.5535], ["F", "4c", 0.4811, 0.25, 0.9528]], "relaxed_in": "r²SCAN", "starting_structure": "a measured one from the Crystallography Open Database"}, "values": {"formation_energy_with_its_atom_put_in_its_element_eV": 5.36, "the_same_with_no_atom_moved_eV": 5.43, "element_as": "F₂ molecules", "change_of_net_moment_muB": 1.0}, "ground_state": {"method": "r²SCAN", "program": "dft", "energy_above_hull_meV_per_atom": 0, "magnetic_order": "none"}, "notes_on_the_results": {"notes": ["Of the sites that DFT relaxed, the cheapest is F2.", "Relaxing moves the nearest atom, P, by 0.11 Å inwards.", "The crystal's gap in r²SCAN is 6.16 eV, and the vacancy leaves 1.0 electrons in it, about 1.7 eV above the valence band, and 1.0 empty states in it, about 4.0 eV above the valence band.", "A learned potential (PET-OMat) gave DFT its first guesses, and found no other low minimum by pushing the atoms around this vacancy. Also relaxed: F1, 0.02 eV higher (its largest move is P's 0.09 Å and its highest filled level lies about 1.7 eV above the valence band)."]}, "run_times": {"this_property": ["The learned potential PET-OMat, relaxations of a supercell with a vacancy (71 atoms, 2 defect positions): 3.4 min on 16 vCPUs (AMD EPYC).", "r²SCAN relaxation in a fixed cell, 5 runs (8 k-points): from 32 s (72 atoms, 4 steps) to 65 s (71 atoms, spin-polarised, 5 steps) on 16 vCPUs (AMD EPYC), summing to 4.0 min.", "r²SCAN single point, 10 runs: from 11 s (24 atoms, 36 k-points) to 53 s (71 atoms, 12 k-points, spin-polarised) on 16 vCPUs (AMD EPYC), summing to 6.8 min.", "r²SCAN single point (24 atoms, 24 k-points): 19 s on 4 vCPUs (AMD EPYC).", "Together these used 3.8 vCPU-hours.", "Its runs, timed or not, include those on the perfect crystal, but not any shared ones behind its element's energy."]}}